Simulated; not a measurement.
{"material": "amorphous SiO₂/largely crystalline HfO₂ with an oxide layer of 50% Dy and 50% P", "family": "dipole layers between amorphous silica and largely crystalline hafnia", "design": {"dopant": "Dy", "codopant": "P", "share": 50}, "added_cations_1e14_per_cm2": {"Dy": 3.63, "P": 3.63}, "method": "Learned potentials made this structure. NEP89 quenched the two films, and PET-MAD relaxed them, and then, with every mass set to 25 u, melted the middle of the stack at 5000 K, held it at 3200 K for 4.5 ps, cooled it to 1400 K in 9 ps and then to 100 K, and relaxed it. r²SCAN in our DFT code at 500 eV (PAW, Γ point, dipole correction) then relaxed it for up to 12 steps, towards 0.12 eV/Å. Atoms tagged 0 stayed where the potentials put them, and those tagged 2 moved as one body. The undoped stacks' and crystalline oxides' values were calculated beforehand in our DFT code, with the same PAW files. A threshold shift is the vacuum step of a blank, which is the same stack with a layer of HfO₂, less this stack's. The learned potential is poor for open 4f shells, so it melted Y in place of Dy, and only the DFT relaxation tells the two apart. There Dy is trivalent, with its 4f electrons held in the core, so their levels are left out of the gap. In trials with P alone, no chain of bonds joined the silica to the hafnia in 3 of 16 cells. The shift of such a cell is that of two separate faces with the oxide between them, and not of a bonded gate stack.", "check_against_measurements": "This method missed its check: for six elements, differences between mean shifts were 0.32 V off, where 0.25 was allowed and predicting no change gives 0.44. That supports a large change's direction, and not its size. The other quantities are unchecked. Measured with Dy alone, in other stacks: about −0.25 V from a 1 nm cap, of which an unknown share reached the interface (Van Elshocht et al., Journal of Vacuum Science and Technology B 27, 209, 2009). No measured shift was compared for P.", "limits": "There is no silicon channel, gate metal or fixed charge, and the layer was put at the interface by hand. The potentials have no explicit long-range electrostatics. PET-MAD's energies favour large dipoles more than r²SCAN's do, so it probably exaggerates differences between layers. The slab's free faces can set its gap. The melt's height is fixed by an assumed volume for each oxide, which the added thickness mostly repeats.", "note": "This is one small glass. Its step scatters from glass to glass by 0.6 to 1.2 V, depending on the layer, so only the mean of many is a prediction. A state's shares are as our DFT code divides it among the atoms, and another division would give other shares.", "caution": "Some of these results are doubtful; see the notes after them.", "zero_of_the_shifts": "The blank only adds HfO₂ to HfO₂, which should shift nothing, yet its vacuum step lies 0.26 ± 0.05 V from that of the stack with no layer, for an unknown cause. So the zero of these shifts is unsure by about that much, and those from the blank were mostly more negative than the measured ones. This layer's mean shift is negative from the blank and positive from the stack with no layer, so the calculation doesn't show which way it moves a threshold.", "threshold_shift_of_all_cells_V": {"mean": -0.204, "standard_error": 0.08, "cells": 128, "mean_from_the_stack_with_no_layer": 0.061}, "r2SCAN": {"vacuum_step_hafnia_less_silica_eV": -0.716, "slab_gap_eV": 4.492, "highest_filled_state_shares": {"Si": 0.0, "O": 0.93, "Hf": 0.07, "P": 0.0, "Dy": 0.0}, "lowest_empty_state_shares": {"Si": 0.0, "O": 0.4, "Hf": 0.6, "P": 0.0, "Dy": 0.0}, "threshold_shift_V": -1.686, "largest_force_left_eV_per_angstrom": 0.095, "dopants": {"Dy": {"effective_coordination_number": 5.53, "oxygen_bond_angstrom": 2.273, "share_of_its_oxygens_on_Si": 0.42, "share_of_its_oxygens_on_Hf": 0.42}, "P": {"effective_coordination_number": 3.92, "oxygen_bond_angstrom": 1.539, "share_of_its_oxygens_on_Si": 0.38, "share_of_its_oxygens_on_Hf": 0.38}}, "Si_O_Si_bridges": 40, "oxygens_on_one_Si": 16, "O_O_bonds": 0}, "structure_from_the_learned_potentials": {"cell_angstrom": [10.5, 10.5, 30.0], "elements": "Si O O O O O Si Si Si O O Si O O O O Si O Si O O Si Si O O O Si O O Si O O Si Si O Si O Si O O Si Si Si O O O O O Si O O O O O O O O O Si O O O Si O Si O Si O O O Si O Hf Hf Hf O O O O O O O O O O O O Hf Hf Hf O O Hf Hf Hf O Hf Hf O Hf Hf O O O O O Hf O O O Hf Hf O Hf O O O Hf O Hf O O O O O O O O Hf O O O O O O Hf Hf Hf O Hf O O O O P O O O O Dy O O O P Dy O Dy O P O O O O O O Dy O P", "tags": "111000101110100101011000000101000111100011001001010100101011011010010101222211222112211111121122212121211122111121112212211112222212212122211122111111111111111111111111", "positions_angstrom": [[0.922, 4.31, 10.931], [8.822, 5.308, 10.019], [5.501, 9.086, 10.306], [1.648, 9.165, 5.718], [3.771, 7.743, 5.341], [7.476, 1.032, 5.982], [4.296, 6.461, 13.599], [8.667, 5.42, 8.395], [4.079, 8.988, 15.262], [9.194, 9.148, 12.102], [5.001, 5.028, 13.844], [5.131, 8.196, 6.128], [6.868, 1.436, 14.387], [7.151, 5.95, 8.275], [3.136, 3.356, 7.284], [4.501, 7.467, 14.861], [9.757, 3.975, 6.372], [8.076, 4.371, 12.285], [4.71, 3.02, 7.256], [5.099, 3.323, 11.563], [1.605, 4.378, 9.462], [0.182, 9.459, 6.334], [2.316, 7.725, 6.037], [6.136, 0.165, 8.004], [9.752, 8.157, 5.997], [8.655, 4.036, 7.561], [6.038, 0.501, 6.444], [0.423, 7.657, 13.472], [9.465, 2.635, 5.567], [1.05, 6.195, 13.282], [4.958, 1.707, 6.318], [1.26, 6.576, 5.618], [10.224, 6.617, 6.182], [4.325, 8.323, 11.13], [5.59, 4.111, 18.46], [5.778, 2.667, 10.292], [5.183, 10.102, 14.657], [5.891, 5.716, 7.286], [1.317, 1.88, 8.585], [0.708, 3.971, 7.089], [6.342, 10.316, 9.616], [7.077, 3.873, 17.683], [0.189, 0.71, 8.744], [9.818, 6.382, 7.754], [2.846, 1.161, 12.786], [0.458, 9.828, 7.91], [9.933, 0.17, 5.619], [5.892, 1.082, 10.5], [9.016, 1.282, 6.335], [4.822, 7.276, 12.274], [6.062, 6.858, 6.112], [10.41, 0.296, 10.267], [9.345, 1.273, 7.956], [4.539, 5.926, 8.177], [3.518, 7.478, 10.011], [2.402, 7.455, 7.647], [8.898, 1.253, 12.08], [9.585, 5.311, 5.444], [10.202, 9.082, 13.36], [0.668, 5.686, 11.762], [4.741, 8.423, 7.698], [2.675, 6.088, 13.405], [9.006, 10.49, 11.132], [5.104, 2.772, 8.8], [2.547, 10.132, 12.976], [5.697, 9.625, 5.621], [1.774, 3.389, 8.155], [1.745, 3.353, 11.877], [5.662, 4.224, 6.686], [5.667, 0.937, 16.697], [3.788, 7.325, 8.454], [7.905, 10.077, 9.995], [4.413, 4.51, 24.22], [7.913, 9.762, 24.238], [6.163, 1.845, 23.123], [7.913, 0.73, 22.845], [2.594, 7.264, 21.011], [9.6, 9.538, 14.828], [6.165, 8.468, 24.607], [4.414, 3.256, 22.635], [7.917, 8.511, 22.652], [7.932, 7.559, 18.977], [3.052, 1.361, 16.932], [6.161, 5.657, 24.652], [6.16, 0.411, 24.659], [5.984, 4.628, 20.844], [6.188, 2.076, 21.059], [1.419, 2.452, 16.498], [4.346, 8.268, 20.467], [6.433, 6.039, 19.47], [6.279, 7.523, 20.984], [4.413, 0.729, 22.838], [9.552, 6.173, 18.813], [1.078, 3.1, 20.318], [4.413, 9.764, 24.234], [0.913, 0.73, 22.838], [0.913, 4.511, 24.225], [7.729, 3.338, 20.632], [4.415, 8.509, 22.651], [3.849, 10.462, 18.309], [7.912, 4.509, 24.223], [0.871, 10.168, 12.957], [2.663, 0.414, 24.656], [2.866, 4.309, 20.094], [4.427, 1.879, 18.913], [0.808, 7.32, 18.812], [2.665, 7.099, 23.132], [9.66, 3.218, 24.598], [9.583, 2.27, 20.816], [7.936, 2.775, 18.559], [4.467, 3.135, 20.517], [0.992, 8.484, 20.411], [9.666, 8.47, 24.608], [8.107, 8.815, 20.49], [0.445, 4.772, 19.33], [0.639, 2.017, 18.658], [7.914, 5.985, 22.84], [9.662, 1.848, 23.127], [3.86, 9.107, 16.821], [9.665, 7.101, 23.133], [2.665, 5.658, 24.653], [10.105, 9.855, 19.876], [7.756, 0.113, 19.82], [9.704, 7.457, 20.953], [2.682, 2.01, 21.044], [2.664, 3.218, 24.59], [0.908, 3.257, 22.641], [9.664, 0.413, 24.659], [2.663, 1.847, 23.121], [7.913, 3.258, 22.638], [4.528, 6.741, 19.122], [9.663, 5.658, 24.653], [0.915, 5.982, 22.839], [2.677, 9.504, 19.664], [0.914, 8.508, 22.651], [9.284, 0.959, 18.931], [0.913, 9.764, 24.234], [6.164, 7.1, 23.131], [6.162, 3.216, 24.592], [4.487, 2.814, 17.098], [2.847, 4.002, 17.118], [2.783, 9.351, 14.366], [4.414, 5.983, 22.834], [2.663, 8.47, 24.605], [5.656, 1.01, 15.165], [4.629, 2.202, 14.896], [9.568, 1.556, 14.782], [7.685, 5.356, 17.798], [8.356, 5.167, 20.18], [2.458, 5.761, 18.645], [1.713, 2.795, 14.592], [7.415, 3.235, 10.13], [8.535, 4.865, 15.028], [9.885, 5.05, 15.69], [0.36, 1.917, 12.983], [10.327, 3.788, 16.427], [6.898, 3.713, 14.112], [10.0, 6.192, 16.702], [9.807, 0.369, 15.697], [5.249, 9.604, 19.383], [8.932, 0.324, 16.962], [9.952, 3.43, 10.891], [0.758, 0.453, 16.175], [3.208, 9.288, 11.775], [6.449, 3.476, 16.267], [3.498, 3.197, 13.187], [0.414, 5.299, 14.486], [8.486, 4.046, 10.896]]}, "structure_after_r2SCAN": {"cell_angstrom": [10.5, 10.5, 30.0], "elements": "Si O O O O O Si Si Si O O Si O O O O Si O Si O O Si Si O O O Si O O Si O O Si Si O Si O Si O O Si Si Si O O O O O Si O O O O O O O O O Si O O O Si O Si O Si O O O Si O Hf Hf Hf O O O O O O O O O O O O Hf Hf Hf O O Hf Hf Hf O Hf Hf O Hf Hf O O O O O Hf O O O Hf Hf O Hf O O O Hf O Hf O O O O O O O O Hf O O O O O O Hf Hf Hf O Hf O O O O P O O O O Dy O O O P Dy O Dy O P O O O O O O Dy O P", "tags": "111000101110100101011000000101000111100011001001010100101011011010010101222211222112211111121122212121211122111121112212211112222212212122211122111111111111111111111111", "positions_angstrom": [[1.024, 4.37, 10.842], [8.847, 5.299, 10.001], [5.617, 9.035, 10.237], [1.648, 9.165, 5.718], [3.771, 7.743, 5.341], [7.476, 1.032, 5.982], [4.426, 6.46, 13.497], [8.667, 5.42, 8.395], [4.225, 9.034, 15.129], [9.258, 9.227, 12.114], [5.107, 5.028, 13.78], [5.131, 8.196, 6.128], [7.104, 1.372, 14.242], [7.151, 5.95, 8.275], [3.136, 3.356, 7.284], [4.604, 7.502, 14.726], [9.757, 3.975, 6.372], [8.254, 4.295, 12.215], [4.71, 3.02, 7.256], [5.303, 3.341, 11.548], [1.71, 4.445, 9.387], [0.182, 9.459, 6.334], [2.316, 7.725, 6.037], [6.136, 0.165, 8.004], [9.752, 8.157, 5.997], [8.655, 4.036, 7.561], [6.038, 0.501, 6.444], [0.563, 7.699, 13.362], [9.465, 2.635, 5.567], [1.18, 6.243, 13.118], [4.958, 1.707, 6.318], [1.26, 6.576, 5.618], [10.224, 6.617, 6.182], [4.446, 8.304, 11.081], [5.838, 4.27, 18.227], [5.88, 2.65, 10.248], [5.344, 10.109, 14.487], [5.891, 5.716, 7.286], [1.317, 1.88, 8.585], [0.708, 3.971, 7.089], [6.41, 10.308, 9.596], [7.329, 4.007, 17.463], [0.189, 0.71, 8.744], [9.818, 6.382, 7.754], [2.933, 1.22, 12.638], [0.458, 9.828, 7.91], [9.933, 0.17, 5.619], [5.932, 1.064, 10.478], [9.016, 1.282, 6.335], [4.99, 7.231, 12.166], [6.062, 6.858, 6.112], [10.472, 0.3, 10.267], [9.345, 1.273, 7.956], [4.539, 5.926, 8.177], [3.541, 7.498, 10.009], [2.402, 7.455, 7.647], [8.968, 1.364, 11.984], [9.585, 5.311, 5.444], [10.343, 9.127, 13.3], [0.767, 5.776, 11.597], [4.741, 8.423, 7.698], [2.805, 6.125, 13.248], [9.057, 10.544, 11.124], [5.104, 2.772, 8.8], [2.678, 10.189, 12.886], [5.697, 9.625, 5.621], [1.774, 3.389, 8.155], [1.872, 3.442, 11.786], [5.662, 4.224, 6.686], [5.848, 0.952, 16.52], [3.788, 7.325, 8.454], [7.976, 10.108, 9.972], [4.752, 4.726, 23.948], [8.252, 9.978, 23.966], [6.501, 2.061, 22.851], [8.252, 0.946, 22.574], [2.912, 7.434, 20.727], [9.824, 9.589, 14.787], [6.503, 8.684, 24.335], [4.752, 3.473, 22.363], [8.255, 8.727, 22.381], [8.275, 7.747, 18.682], [3.303, 1.492, 16.709], [6.499, 5.873, 24.381], [6.498, 0.627, 24.387], [6.327, 4.852, 20.571], [6.514, 2.307, 20.783], [1.651, 2.578, 16.385], [4.67, 8.45, 20.208], [6.75, 6.248, 19.182], [6.618, 7.718, 20.707], [4.752, 0.945, 22.566], [9.874, 6.353, 18.507], [1.412, 3.319, 20.086], [4.751, 9.98, 23.963], [1.251, 0.947, 22.567], [1.251, 4.727, 23.953], [8.053, 3.58, 20.384], [4.754, 8.725, 22.38], [4.182, 10.617, 18.076], [8.25, 4.725, 23.952], [1.006, 10.195, 12.835], [3.001, 0.63, 24.384], [3.181, 4.52, 19.86], [4.712, 2.046, 18.677], [1.124, 7.507, 18.521], [3.003, 7.316, 22.86], [9.998, 3.434, 24.326], [9.907, 2.474, 20.57], [8.222, 2.952, 18.343], [4.799, 3.348, 20.246], [1.316, 8.658, 20.137], [10.004, 8.686, 24.337], [8.442, 8.977, 20.226], [0.777, 4.962, 19.042], [0.957, 2.204, 18.448], [8.252, 6.201, 22.568], [10.001, 2.064, 22.855], [4.05, 9.156, 16.688], [10.003, 7.317, 22.861], [3.003, 5.874, 24.381], [10.421, 10.023, 19.61], [8.066, 0.305, 19.652], [10.041, 7.64, 20.698], [3.014, 2.22, 20.773], [3.003, 3.434, 24.319], [1.247, 3.474, 22.369], [10.002, 0.629, 24.388], [3.002, 2.063, 22.85], [8.251, 3.474, 22.366], [4.846, 6.933, 18.857], [10.001, 5.874, 24.381], [1.253, 6.198, 22.567], [3.008, 9.694, 19.449], [1.252, 8.724, 22.379], [9.575, 1.146, 18.763], [1.251, 9.98, 23.962], [6.502, 7.316, 22.86], [6.5, 3.432, 24.32], [4.732, 2.945, 16.879], [3.102, 4.134, 16.89], [2.904, 9.451, 14.299], [4.753, 6.199, 22.562], [3.002, 8.686, 24.333], [5.864, 0.998, 14.992], [4.899, 2.235, 14.668], [9.76, 1.6, 14.618], [7.922, 5.497, 17.522], [8.687, 5.385, 19.885], [2.783, 5.962, 18.403], [1.878, 2.853, 14.444], [7.536, 3.165, 10.049], [8.671, 4.864, 14.851], [10.031, 5.082, 15.47], [0.538, 1.952, 12.851], [10.502, 3.863, 16.254], [7.016, 3.645, 13.936], [10.211, 6.287, 16.397], [10.018, 0.465, 15.589], [5.593, 9.763, 19.118], [9.127, 0.463, 16.831], [10.092, 3.434, 10.731], [0.964, 0.575, 16.061], [3.398, 9.317, 11.749], [6.692, 3.489, 16.09], [3.618, 3.26, 13.11], [0.53, 5.27, 14.234], [8.604, 3.981, 10.816]]}, "notes_on_the_results": {"known_limit": "Where our DFT code holds a lanthanide's 4f shell in the core, it uses pslibrary's PAW files with an added f projector. That projector was set by agreement with VASP, so a repeat in VASP isn't wholly independent. "}, "run_times": ["melt and quench of 2 cells with the learned potential PET-MAD, 64 runs (168 atoms): 2,572 to 6,268 s each on 4 vCPUs (AMD EPYC, Intel Xeon).", "r²SCAN relaxation in our DFT code, 128 runs (168 atoms): 143 to 1,090 s each on 16 vCPUs (AMD EPYC, Intel Xeon).", "HSE06 single point in our DFT code, 4 runs (168 atoms): 658 to 1,428 s each on 16 vCPUs (AMD EPYC, Intel Xeon)."]}